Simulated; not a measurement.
{"series": "Ions by the loss of F from MoFₙCl, in the gas", "what_changes": "the number of F ligands, n", "about": "These values are gathered from the members' own records, and the series may have further members that aren't given here. A pair of members is compared in the methods that have both. The methods disagree on it if two put it in opposite orders, each by more than any stated margin, and it's otherwise too close to tell if one is within that margin. Signs are counted likewise. A percentage is null where the mean size is within the margin. Agreement between methods doesn't show that they're right.", "quantities": [{"quantity": "the threshold at 0 K of dissociative attachment, with the electron on what is lost, in eV", "methods_and_checks": ["A threshold is the least energy that an electron has to bring for the parts at rest, with no barrier or resonance calculated, and a negative one means that the step gives out energy. Single points in PySCF, in a triple-zeta basis with diffuse functions (quadruple zeta for CCSD(T)), on ωB97X-D3(BJ) structures, with a shared spin–orbit shift and, unless the value is vertical, zero-point energy. A member may never have been made. Each ion has the lowest form that any start reached. Other isomers weren't searched for, and may lie lower. Thresholds of attachment aren't checked against measurements."], "members": [{"member": "e⁻ + MoFCl → MoCl + F⁻", "ωB97M-V": 1.77, "PBE0-D3(BJ)": 1.74, "r²SCAN-D4": 1.84, "B2GP-PLYP-D3(BJ)": 1.75, "CCSD(T)": 1.76}, {"member": "e⁻ + MoF2Cl → MoFCl + F⁻", "ωB97M-V": 2.0, "PBE0-D3(BJ)": 2.01, "r²SCAN-D4": 2.1, "B2GP-PLYP-D3(BJ)": 1.97, "CCSD(T)": 1.97}, {"member": "e⁻ + MoF3Cl → MoF2Cl + F⁻", "ωB97M-V": 1.2, "PBE0-D3(BJ)": 1.28, "r²SCAN-D4": 1.5, "B2GP-PLYP-D3(BJ)": 1.22, "CCSD(T)": 1.17}, {"member": "e⁻ + MoF4Cl → MoF3Cl + F⁻", "ωB97M-V": 0.46, "PBE0-D3(BJ)": 0.55, "r²SCAN-D4": 0.9, "B2GP-PLYP-D3(BJ)": 0.54, "CCSD(T)": 0.54}, {"member": "e⁻ + MoF5Cl → MoF4Cl + F⁻", "ωB97M-V": -0.13, "PBE0-D3(BJ)": 0.08, "r²SCAN-D4": 0.58, "B2GP-PLYP-D3(BJ)": 0.13, "CCSD(T)": 0.05}], "agreement": {"margin": 0.05, "all methods": {"on_each_member's_sign": {"agree": 4, "disagree": 1}, "on_each_pair's_order": {"agree": 10, "disagree": 0}}, "PBE0-D3(BJ) against ωB97M-V": {"on_each_member's_sign": {"agree": 4, "disagree": 1}, "on_each_pair's_order": {"agree": 10, "disagree": 0}, "mean_difference": 0.072, "mean_absolute_difference_as_percent_of_the_mean_size": 7.6, "mean_absolute_difference_in_changes_between_members_as_percent_of_their_mean_size": 10.1}, "r²SCAN-D4 against ωB97M-V": {"on_each_member's_sign": {"agree": 4, "disagree": 1}, "on_each_pair's_order": {"agree": 10, "disagree": 0}, "mean_difference": 0.324, "mean_absolute_difference_as_percent_of_the_mean_size": 29.1, "mean_absolute_difference_in_changes_between_members_as_percent_of_their_mean_size": 29.1}, "B2GP-PLYP-D3(BJ) against ωB97M-V": {"on_each_member's_sign": {"agree": 4, "disagree": 1}, "on_each_pair's_order": {"agree": 10, "disagree": 0}, "mean_difference": 0.062, "mean_absolute_difference_as_percent_of_the_mean_size": 7.4, "mean_absolute_difference_in_changes_between_members_as_percent_of_their_mean_size": 12.2}, "CCSD(T) against ωB97M-V": {"on_each_member's_sign": {"agree": 4, "disagree": 0, "too_close_to_tell": 1}, "on_each_pair's_order": {"agree": 10, "disagree": 0}, "mean_difference": 0.038, "mean_absolute_difference_as_percent_of_the_mean_size": 5.9, "mean_absolute_difference_in_changes_between_members_as_percent_of_their_mean_size": 9.5}}}, {"quantity": "the threshold at 0 K of dissociative ionisation, in eV", "methods_and_checks": ["A threshold is the least energy that an electron has to bring for the parts at rest, with no barrier or resonance calculated, and a negative one means that the step gives out energy. Single points in PySCF, in a triple-zeta basis with diffuse functions (quadruple zeta for CCSD(T)), on ωB97X-D3(BJ) structures, with a shared spin–orbit shift and, unless the value is vertical, zero-point energy. A member may never have been made. Each ion has the lowest form that any start reached. Other isomers weren't searched for, and may lie lower. The check that follows covers only the members that are marked as within it. On 16 measured thresholds of dissociative ionisation (of halomethanes, three hydrides and three carbonyls), ωB97M-V is off by a mean of 0.25 eV (2.1%), which passes the limit of 3% that was set beforehand, as do its trends."], "members": [{"member": "e⁻ + MoFCl → MoCl⁺ + F + 2 e⁻", "ωB97M-V": 13.1, "PBE0-D3(BJ)": 13.1, "r²SCAN-D4": 13.43, "B2GP-PLYP-D3(BJ)": 13.13, "CCSD(T)": 13.24}, {"member": "e⁻ + MoF2Cl → MoFCl⁺ + F + 2 e⁻", "ωB97M-V": 14.08, "PBE0-D3(BJ)": 13.97, "r²SCAN-D4": 14.03, "B2GP-PLYP-D3(BJ)": 14.0, "CCSD(T)": 14.03}, {"member": "e⁻ + MoF3Cl → MoF2Cl⁺ + F + 2 e⁻", "ωB97M-V": 13.82, "PBE0-D3(BJ)": 13.74, "r²SCAN-D4": 13.83, "B2GP-PLYP-D3(BJ)": 13.75, "CCSD(T)": 13.77}, {"member": "e⁻ + MoF4Cl → MoF3Cl⁺ + F + 2 e⁻", "ωB97M-V": 13.2, "PBE0-D3(BJ)": 13.07, "r²SCAN-D4": 13.22, "B2GP-PLYP-D3(BJ)": 13.12, "CCSD(T)": 13.21}, {"member": "e⁻ + MoF5Cl → MoF4Cl⁺ + F + 2 e⁻", "ωB97M-V": 13.15, "PBE0-D3(BJ)": 13.06, "r²SCAN-D4": 13.25, "B2GP-PLYP-D3(BJ)": 13.11, "CCSD(T)": 13.17}], "agreement": {"margin": 0.05, "all methods": {"on_each_member's_sign": {"agree": 5, "disagree": 0}, "on_each_pair's_order": {"agree": 7, "disagree": 1, "too_close_to_tell": 2}}, "PBE0-D3(BJ) against ωB97M-V": {"on_each_member's_sign": {"agree": 5, "disagree": 0}, "on_each_pair's_order": {"agree": 7, "disagree": 0, "too_close_to_tell": 3}, "mean_difference": -0.082, "mean_absolute_difference_as_percent_of_the_mean_size": 0.6, "mean_absolute_difference_in_changes_between_members_as_percent_of_their_mean_size": 11.0}, "r²SCAN-D4 against ωB97M-V": {"on_each_member's_sign": {"agree": 5, "disagree": 0}, "on_each_pair's_order": {"agree": 7, "disagree": 1, "too_close_to_tell": 2}, "mean_difference": 0.082, "mean_absolute_difference_as_percent_of_the_mean_size": 0.8, "mean_absolute_difference_in_changes_between_members_as_percent_of_their_mean_size": 32.3}, "B2GP-PLYP-D3(BJ) against ωB97M-V": {"on_each_member's_sign": {"agree": 5, "disagree": 0}, "on_each_pair's_order": {"agree": 7, "disagree": 0, "too_close_to_tell": 3}, "mean_difference": -0.048, "mean_absolute_difference_as_percent_of_the_mean_size": 0.4, "mean_absolute_difference_in_changes_between_members_as_percent_of_their_mean_size": 9.9}, "CCSD(T) against ωB97M-V": {"on_each_member's_sign": {"agree": 5, "disagree": 0}, "on_each_pair's_order": {"agree": 7, "disagree": 0, "too_close_to_tell": 3}, "mean_difference": 0.014, "mean_absolute_difference_as_percent_of_the_mean_size": 0.4, "mean_absolute_difference_in_changes_between_members_as_percent_of_their_mean_size": 17.1}}}, {"quantity": "the threshold at 0 K of dissociative attachment, with the electron on what remains, in eV", "methods_and_checks": ["A threshold is the least energy that an electron has to bring for the parts at rest, with no barrier or resonance calculated, and a negative one means that the step gives out energy. Single points in PySCF, in a triple-zeta basis with diffuse functions (quadruple zeta for CCSD(T)), on ωB97X-D3(BJ) structures, with a shared spin–orbit shift and, unless the value is vertical, zero-point energy. A member may never have been made. Each ion has the lowest form that any start reached. Other isomers weren't searched for, and may lie lower. Thresholds of attachment aren't checked against measurements."], "members": [{"member": "e⁻ + MoFCl → MoCl⁻ + F", "note": "The quintet of MoCl⁻ lies too close to its septet to be sure of its spin.", "ωB97M-V": 3.98, "PBE0-D3(BJ)": 3.82, "r²SCAN-D4": 3.95, "B2GP-PLYP-D3(BJ)": 4.02, "CCSD(T)": 3.87}, {"member": "e⁻ + MoF2Cl → MoFCl⁻ + F", "ωB97M-V": 3.49, "PBE0-D3(BJ)": 3.32, "r²SCAN-D4": 3.52, "B2GP-PLYP-D3(BJ)": 3.44, "CCSD(T)": 3.35}, {"member": "e⁻ + MoF3Cl → MoF2Cl⁻ + F", "ωB97M-V": 2.85, "PBE0-D3(BJ)": 2.85, "r²SCAN-D4": 3.18, "B2GP-PLYP-D3(BJ)": 2.89, "CCSD(T)": 2.77}, {"member": "e⁻ + MoF4Cl → MoF3Cl⁻ + F", "note": "CCSD(T) is unsure, since its triples move it by 0.69 eV for this value.", "ωB97M-V": 1.28, "PBE0-D3(BJ)": 1.41, "r²SCAN-D4": 1.94, "B2GP-PLYP-D3(BJ)": 1.47, "CCSD(T)": 1.31}, {"member": "e⁻ + MoF5Cl → MoF4Cl⁻ + F", "note": "CCSD(T) is unsure, since its triples move it by 1.11 eV for this value.", "ωB97M-V": -0.5, "PBE0-D3(BJ)": -0.2, "r²SCAN-D4": 0.65, "B2GP-PLYP-D3(BJ)": -0.04, "CCSD(T)": -0.26}], "agreement": {"margin": 0.05, "all methods": {"on_each_member's_sign": {"agree": 4, "disagree": 1}, "on_each_pair's_order": {"agree": 10, "disagree": 0}}, "PBE0-D3(BJ) against ωB97M-V": {"on_each_member's_sign": {"agree": 5, "disagree": 0}, "on_each_pair's_order": {"agree": 10, "disagree": 0}, "mean_difference": 0.02, "mean_absolute_difference_as_percent_of_the_mean_size": 6.3, "mean_absolute_difference_in_changes_between_members_as_percent_of_their_mean_size": 11.0}, "r²SCAN-D4 against ωB97M-V": {"on_each_member's_sign": {"agree": 4, "disagree": 1}, "on_each_pair's_order": {"agree": 10, "disagree": 0}, "mean_difference": 0.428, "mean_absolute_difference_as_percent_of_the_mean_size": 18.2, "mean_absolute_difference_in_changes_between_members_as_percent_of_their_mean_size": 26.8}, "B2GP-PLYP-D3(BJ) against ωB97M-V": {"on_each_member's_sign": {"agree": 4, "disagree": 0, "too_close_to_tell": 1}, "on_each_pair's_order": {"agree": 10, "disagree": 0}, "mean_difference": 0.136, "mean_absolute_difference_as_percent_of_the_mean_size": 6.4, "mean_absolute_difference_in_changes_between_members_as_percent_of_their_mean_size": 10.5}, "CCSD(T) against ωB97M-V": {"on_each_member's_sign": {"agree": 5, "disagree": 0}, "on_each_pair's_order": {"agree": 10, "disagree": 0}, "mean_difference": -0.012, "mean_absolute_difference_as_percent_of_the_mean_size": 5.0, "mean_absolute_difference_in_changes_between_members_as_percent_of_their_mean_size": 8.1}}}]}